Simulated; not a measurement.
{"material": "perovskite BaTiO₃ with 1 Ca for Ba and 1 Hf for Ti in 8 formula units, with its cations in a quasi-random order, stress-free", "wanted": "its permittivity, soft modes and gap, as a capacitor's dielectric", "series": ["perovskite ATiO₃ with 1 Ca for A and 1 Hf for Ti in 8 formula units, with its cations in a quasi-random order, stress-free: A changes", "perovskite BaTiO₃ with 1 M for Ba and 1 Hf for Ti in 8 formula units, with its cations in a quasi-random order, stress-free: M changes", "perovskite BaTiO₃ with 1 Ca for Ba and 1 M for Ti in 8 formula units, with its cations in a quasi-random order, stress-free: M changes", "perovskite BaTiO₃ with 1 Ca for Ba in 8 formula units, made neutral, with its cations in a quasi-random order, stress-free: what makes it neutral changes", "perovskite BaTiO₃ with n times 1 Ca for Ba and 1 Hf for Ti, with its cations in a quasi-random order, stress-free: the share changes"], "method": "Plane-wave PAW DFT in VASP 6.6.1 (a patched build, r10), at 0 K and without spin, in a neutral periodic cell, Ba₇CaTi₇HfO₂₄. It has a cutoff of 600 eV, mostly the GW potentials, a correction for Pulay stress, and 8 k-points, moved a quarter of a step off Γ. Its cations' order is the one in that cell whose pair correlations are nearest to a random alloy's. The learned potential PET-MAD searched for distortions from 34 shaken starts, and PBEsol relaxed its lowest 3 minima and went on from the lowest. Each functional relaxed the atoms and the lattice itself, and went on downhill wherever a vibration at Γ was unstable, alone or with a strain, whose stiffness was taken from the learned potential. So only distortions with this cell's period were tried. PBEsol then relaxed the cell again from forms in which some or all of its oppositely polarised chains of octahedra were made parallel, and from the forms into which a field of 1 MV/cm, in any functional, had switched it while storing under a quarter of its work. The forms that the field gave in r²SCAN+rVV10 were also relaxed in their own functional. The other functionals relaxed PBEsol's lowest too, and each kept its own lowest. Force constants are by central differences: along all 117 directions in PBEsol, and along the soft and polar ones (13 in r²SCAN+rVV10 and 13 in the LDA) in the others, with PBEsol's between the rest. Optical permittivities and Born charges are by perturbation theory, which VASP doesn't have for meta-GGAs. So each permittivity that is labelled r²SCAN+rVV10 has that functional's structure and forces, but PBEsol's optical part and Born charges on that structure. For fields of 1 MV/cm, the atoms are relaxed at fixed strain under the field's forces on their zero-field Born charges, with the symmetry that the field leaves. Gaps are on a finer mesh through Γ. A hybrid's is for the r²SCAN+rVV10 structure, as PBEsol's gap there plus the hybrid's change from it on a coarse mesh. The dielectric-dependent hybrid is PBE0 with its share of exact exchange set to 1 over PBEsol's mean optical permittivity there.", "definitions": "Permittivities are relative and at fixed strain, for one domain with classical ions at 0 K, and have no part from moving walls, hopping defects or carriers. a, b and c are the conventional axes of the ideal perovskite structure, as this cell deforms them. Where it shears them, values along a, b and c are along the three perpendicular directions that lie nearest to them. A mean is a third of the trace. A numerical range is for every force constant being 0.1 eV/Å² stiffer or softer, and a permittivity is given as over a value where a direction that carries a dipole is too flat to resolve. The permittivity between two fields is the change in electric displacement over the change in field, each applied to the relaxed cell. An axis's soft mode is the lowest transverse vibration that gives at least a tenth of the ions' permittivity along it, or else the one that gives most. Where several give about a tenth, a slight change in the forces can change which that is. A negative frequency is an imaginary one. A polar distortion is one that allows a polarisation which the ions on their ideal sites wouldn't, and may be only a dopant's off-centring. Shifts are from the nearest ideal sites, less the anions' mean shift. Their polarisation has no part from the electrons, and includes that of the atoms that move around a dopant or vacancy, which isn't ferroelectricity. Space groups hold within 0.012 Å, and coordinations are Hoppe's effective ones. A cell's framework is the bonds of the cations on Ti's sites, up to 1.3 times each one's mean length. The cell counts as its phase while it keeps most of the ideal framework's bonds, gains few others, and keeps roughly its shape, so it may be tilted, distorted, or rebuilt around a dopant.", "known_errors": ["Against measurements, where the first method is judged by marks that were set beforehand. In these checks alone, a cell with any polar distortion counts as having a 1/ε of 0, since none of the measured crystals is ferroelectric.", "1/ε of titanates and KTaO₃ at room temperature, in r²SCAN+rVV10, PBEsol and the LDA: 5 values are off by a mean 46%, 61% and 32%, or with signs −43%, −61% and −12% (mark 20%). That misses. Scored again afterwards, with each polar cell's own permittivity: 5 values are off by a mean 36%, 42% and 32%, or with signs −33%, −41% and −12%.", "1/ε of rutile, titanates and BaZrO₃ under 50 K, in r²SCAN+rVV10, PBEsol and the LDA: 6 values are off by a mean 32%, 49% and 31%, or with signs −27%, −49% and −2.7% (mark 20%). That misses.", "1/ε between undoped oxides or their axes, in r²SCAN+rVV10, PBEsol and the LDA: 20 changes are off by 23%, 24% and 26% of their mean size (mark 50%); the sign is right in 20, 20 and 20 of 20 (mark 80%). That passes. Scored again afterwards, with each polar cell's own permittivity: 20 changes are off by 24%, 26% and 26% of their mean size; the sign is right in 20, 19 and 20 of 20.", "1/ε with doping or alloying, in rutile, perovskites and MgO, where Al in rutile has only a sign, in r²SCAN+rVV10, PBEsol and the LDA: 7 changes are off by 132%, 122% and 136% of their mean size (mark 50%); the sign is right in 8, 5 and 7 of 10 (mark 80%). That misses. Scored again afterwards, with each polar cell's own permittivity: 7 changes are off by 62%, 72% and 63% of their mean size; the sign is right in 8, 6 and 7 of 10.", "Whether a crystal, alloy or strained film is ferroelectric when cold, in r²SCAN+rVV10, PBEsol and the LDA: it's right in 17, 15 and 17 of 19 (mark 80%). That passes.", "SrTiO₃'s permittivity between ±1 MV/cm at room temperature, from a fit that is probably extrapolated, and which of two directions in rutile a field lowers more, in r²SCAN+rVV10, PBEsol and the LDA: 1 value is off by 39%, 54% and 17%, or with signs 39%, 54% and 17% (mark 30%); the sign is right in 1, 1 and 1 of 1 (mark 100%). That misses.", "Undoped oxides' soft modes at room temperature, in r²SCAN+rVV10, PBEsol and the LDA: 11 values are off by a mean 17%, 27% and 15%, or with signs −14%, −27% and −9% (mark 15%). That misses.", "Undoped oxides' lattice constants at room temperature, in r²SCAN+rVV10, PBEsol and the LDA: 12 values are off by a mean 0.2%, 0.3% and 1.2%, or with signs −0.2%, −0.3% and −1.2% (mark 0.5%). That passes.", "Undoped oxides' optical permittivity, which for the first method is PBEsol's on its structure, in r²SCAN+rVV10, PBEsol and the LDA: 7 values are off by a mean 15%, 16% and 15%, or with signs 15%, 16% and 15% (mark 10%). That misses.", "Undoped oxides' gaps, mostly optical ones, in HSE06, the dielectric-dependent hybrid, r²SCAN+rVV10, PBEsol and the LDA: 18 values are off by a mean 8%, 6%, 29%, 42% and 40%, or with signs −2.6%, 3.0%, −29%, −42% and −40% (mark 10%); 11 changes are off by 38%, 20%, 38%, 48% and 43% of their mean size (mark 50%); the sign is right in 10, 11, 10, 9 and 10 of 11 (mark 80%). That passes.", "A ferroelectric cell's permittivity is that of one frozen domain. So a dopant or strain that makes it more polar can lower it here, and yet raise it at room temperature, by bringing the Curie point nearer. No such permittivity has a check against measurements.", "A finer k-mesh moved a soft mode's force constant by up to 0.1 eV/Å² in rutile, anatase and SrTiO₃, which is about 3% of a permittivity of 100, and 30% of one of 1,000. Equivalent axes can differ by as much. Four cases were repeated whole on finer meshes, which moved their gaps by under 1%.", "In the first 63 repeats in Quantum ESPRESSO, with other potentials, PBEsol's 1/ε differed by a median 3%. Soft crystals differed more: KTaO₃'s permittivity was about 330 here and 2,500 there, and BaO's 109 and 75.", "A doped cell is one arrangement, and not an average over them. So the arrangement, and the cell's shape, can decide the sign of a change, and of a trend with the share.", "The learned potential slightly favours polar forms. Of the first 135 cells that were searched again from another seed, two ended lower, by 1 and 4 meV per formula unit. "], "doubts": ["Some of these results are doubtful; see the notes after them."], "static_permittivity_along_a_b_c": {"r²SCAN+rVV10": [49.9, 49.9, 49.9], "PBEsol": [58.8, 58.8, 58.8], "LDA": [76.2, 76.2, 76.2]}, "mean_static_permittivity": {"r²SCAN+rVV10": 49.9, "PBEsol": 58.8, "LDA": 76.2}, "principal_static_permittivities": {"r²SCAN+rVV10": [30.5, 59.6, 59.6], "PBEsol": [32.6, 71.9, 71.9], "LDA": [38.3, 95.2, 95.2]}, "optical_permittivity_along_a_b_c": {"PBEsol on the r²SCAN+rVV10 structure": [5.68, 5.68, 5.68], "PBEsol": [5.7, 5.7, 5.7], "LDA": [5.86, 5.86, 5.86]}, "along c (the most polarisable axis in PBEsol)": {"static_permittivity's_numerical_range": {"r²SCAN+rVV10": [47.9, 52.4], "PBEsol": [54.8, 64.7], "LDA": [69.1, 88.1]}, "permittivity_between_fields_of_±1_MV_per_cm": {"r²SCAN+rVV10": 52.9, "PBEsol": 62.1, "LDA": 107}, "polarisation_gained_in_each_field_uC_per_cm2": {"r²SCAN+rVV10": [3.98, 5.21], "PBEsol": [4.6, 6.23], "LDA": [5.53, 13.24]}, "energy_stored_in_each_field_J_per_cm3": {"r²SCAN+rVV10": [1.94, 2.8], "PBEsol": [2.21, 3.39], "LDA": [2.59, 8.57]}}, "soft_mode_along_a_b_c_per_cm": {"r²SCAN+rVV10": [75, 75, 75], "PBEsol": [59, 59, 59], "LDA": [54, 54, 54]}, "its_share_of_the_ions'_permittivity": {"r²SCAN+rVV10": [0.23, 0.23, 0.23], "PBEsol": [0.31, 0.31, 0.31], "LDA": [0.39, 0.39, 0.39]}, "the_cell's_lowest_and_highest_optical_vibration_per_cm": {"PBEsol": [60, 804]}, "gap_eV": {"r²SCAN+rVV10": 2.83, "PBEsol": 2.43, "LDA": 2.29, "HSE06": 3.97, "dielectric-dependent hybrid": 4.04}, "dielectric-dependent_hybrid's_share_of_exact_exchange": 0.176, "space_group": {"r²SCAN+rVV10": "R3m, whose arrangement is itself polar", "PBEsol": "R3m, whose arrangement is itself polar", "LDA": "R3m, whose arrangement is itself polar"}, "a_b_c_A": {"r²SCAN+rVV10": [4.012, 4.012, 4.012], "PBEsol": [4.001, 4.001, 4.001], "LDA": [3.961, 3.961, 3.961]}, "angles_deg": {"r²SCAN+rVV10": [89.8, 90.2, 90.2], "PBEsol": [89.8, 90.2, 90.2], "LDA": [89.8, 90.2, 90.2]}, "volume_per_formula_unit_A3": {"r²SCAN+rVV10": 64.56, "PBEsol": 64.03, "LDA": 62.15}, "mean_polar_shift_of_Ti_along_a_b_c_A": {"r²SCAN+rVV10": [-0.104, 0.104, 0.104], "PBEsol": [-0.105, 0.105, 0.105], "LDA": [-0.089, 0.089, 0.089]}, "polarisation_of_the_ions'_shifts_by_formal_charges_uC_per_cm2": {"r²SCAN+rVV10": 22.9, "PBEsol": 23.7, "LDA": 21.0}, "mean_angle_at_the_anions_that_join_octahedra_deg": {"r²SCAN+rVV10": 172.6, "PBEsol": 172.4, "LDA": 173.3}, "what_explains_them_in_r²SCAN+rVV10": {"by_element": {"Ba": {"mean_bond_A": 2.84, "shortest_bond_A": 2.751, "coordination": 11.9, "largest_shift_A": 0.11, "mean_PBEsol_born_charge_along_a_b_c_e": [2.79, 2.79, 2.79]}, "Ca": {"mean_bond_A": 2.669, "shortest_bond_A": 2.475, "coordination": 9.1, "largest_shift_A": 0.38, "mean_PBEsol_born_charge_along_a_b_c_e": [2.59, 2.59, 2.59]}, "Ti": {"mean_bond_A": 1.943, "shortest_bond_A": 1.855, "coordination": 5.1, "largest_shift_A": 0.21, "mean_PBEsol_born_charge_along_a_b_c_e": [6.04, 6.04, 6.04]}, "Hf": {"mean_bond_A": 2.072, "shortest_bond_A": 2.048, "coordination": 6.0, "largest_shift_A": 0.07, "mean_PBEsol_born_charge_along_a_b_c_e": [6.57, 6.57, 6.57]}, "O": {"largest_shift_A": 0.08, "mean_PBEsol_born_charge_along_a_b_c_e": [-2.96, -2.96, -2.96]}}, "framework's_bonds": {"ideal": 48, "lost": 0, "new": 0}, "valence_edge": {"over_the_mean_potential_at_the_oxygen_cores_eV": 122.05, "elements'_shares": {"O": 0.99}}, "conduction_edge": {"over_the_mean_potential_at_the_oxygen_cores_eV": 124.88, "elements'_shares": {"Ti": 0.88, "O": 0.1}}}, "changes": {"from": "perovskite BaTiO₃, stress-free", "1000 over the mean static permittivity": {"r²SCAN+rVV10": -0.5, "PBEsol": -0.9, "LDA": 1.9, "methods_agree_on_the_sign": "no"}, "the permittivity between fields of ±1 MV/cm along the most polarisable axis": {"r²SCAN+rVV10": -0.5, "PBEsol": -4.3, "LDA": -152.0, "methods_agree_on_the_sign": "too close to tell"}, "the gap, in eV": {"r²SCAN+rVV10": 0.08, "PBEsol": 0.11, "LDA": 0.16, "HSE06": 0.1, "dielectric-dependent hybrid": 0.16, "methods_agree_on_the_sign": "yes"}}, "r²SCAN+rVV10_structure": {"cell_A": [[8.023, -0.014, -0.015], [-0.014, 8.023, 0.014], [-0.014, 0.014, 8.023]], "fractional_positions": {"Ba": "0.9961 0.0039 0.0022; 0.9955 0.5007 0.0007; 0.9961 0.5022 0.5039; 0.4993 0.0045 0.0007; 0.4978 0.0039 0.5039; 0.4991 0.5009 0.0009; 0.4993 0.5007 0.5045", "Ca": "0.9770 0.0230 0.5230", "Ti": "0.2354 0.2468 0.2646; 0.2396 0.2584 0.7584; 0.2354 0.7646 0.7468; 0.7416 0.2584 0.2604; 0.7424 0.2576 0.7576; 0.7532 0.7646 0.2646; 0.7416 0.7604 0.7584", "Hf": "0.2491 0.7509 0.2509", "O": "0.2498 0.2465 0.9901; 0.0046 0.2432 0.2522; 0.2538 0.0061 0.2462; 0.2478 0.2432 0.4954; 0.0040 0.2400 0.7400; 0.2478 0.9954 0.7432; 0.2523 0.7477 0.9892; 0.9939 0.7462 0.2462; 0.2523 0.4892 0.2477; 0.2538 0.7462 0.5061; 0.0046 0.7522 0.7432; 0.2498 0.4901 0.7465; 0.7541 0.2459 0.9924; 0.5099 0.2465 0.2502; 0.7568 0.9954 0.2522; 0.7600 0.2400 0.4960; 0.5076 0.2459 0.7459; 0.7600 0.9960 0.7400; 0.7535 0.7502 0.9901; 0.5108 0.7477 0.2477; 0.7535 0.4901 0.2502; 0.7568 0.7522 0.4954; 0.5099 0.7502 0.7465; 0.7541 0.4924 0.7459"}}, "notes_on_the_results": {"doubts": ["In the LDA a field of 1 MV/cm polarises it over 50% more than its static permittivity would, so it's probably driven into or near another form, and may not come back.", "In r²SCAN+rVV10, PBEsol and the LDA the cell is polar, so its permittivity may be a frozen ferroelectric's, and far from that at room temperature."]}, "run_times": ["a search with the learned potential PET-MAD, 3 runs (20 to 40 atoms): 56 to 197 s each on 16 vCPUs (AMD EPYC, Intel Xeon).", "PBEsol relaxation in VASP, 15 runs (40 atoms): 442 to 1,279 s each on 32 vCPUs (AMD EPYC, Intel Xeon).", "PBEsol forces on displaced atoms in VASP, 16 runs (40 atoms): 1,372 to 4,107 s each on 32 vCPUs (AMD EPYC, Intel Xeon).", "r²SCAN+rVV10 relaxation in VASP, 9 runs (40 atoms): 872 to 3,450 s each on 32 vCPUs (AMD EPYC, Intel Xeon).", "PBEsol permittivity and Born charges by perturbation theory in VASP, 4 runs (40 atoms): 1,962 to 3,559 s each on 32 vCPUs (AMD EPYC, Intel Xeon).", "r²SCAN+rVV10 forces on displaced atoms in VASP, 7 runs (40 atoms): 1,000 to 1,931 s each on 32 vCPUs (AMD EPYC).", "r²SCAN+rVV10 relaxation under constant forces in VASP, 12 runs (40 atoms): 1,021 to 3,237 s each on 32 vCPUs (AMD EPYC, Intel Xeon).", "PBEsol relaxation under constant forces in VASP, 6 runs (40 atoms): 278 to 1,240 s each on 32 vCPUs (AMD EPYC, Intel Xeon).", "LDA relaxation in VASP, 3 runs (40 atoms): 647 to 1,282 s each on 32 vCPUs (AMD EPYC).", "LDA forces on displaced atoms in VASP, 3 runs (40 atoms): 343 to 1,060 s each on 32 vCPUs (AMD EPYC, Intel Xeon).", "LDA permittivity and Born charges by perturbation theory in VASP, 2 runs (40 atoms): 2,148 to 2,615 s each on 32 vCPUs (AMD EPYC).", "LDA relaxation under constant forces in VASP, 4 runs (40 atoms): 583 to 1,090 s each on 32 vCPUs (AMD EPYC).", "r²SCAN+rVV10 levels on a fine mesh in VASP (40 atoms): 1,077 s on 32 vCPUs (AMD EPYC).", "PBEsol levels on a fine mesh in VASP, 2 runs (40 atoms): 995 to 1,284 s each on 32 vCPUs (Intel Xeon).", "LDA levels on a fine mesh in VASP (40 atoms): 671 s on 32 vCPUs (AMD EPYC).", "HSE06 single point in VASP, 3 runs (20 to 40 atoms): 391 to 1,493 s each on 32 vCPUs (AMD EPYC).", "dielectric-dependent hybrid single point in VASP (40 atoms): 1,235 s on 32 vCPUs (AMD EPYC).", "PBEsol relaxation in VASP, 6 runs (20 atoms): 111 to 265 s each on 16 vCPUs (AMD EPYC, Intel Xeon).", "PBEsol forces on displaced atoms in VASP, 4 runs (20 atoms): 459 to 845 s each on 16 vCPUs (AMD EPYC, Intel Xeon).", "r²SCAN+rVV10 relaxation in VASP, 2 runs (20 atoms): 628 to 703 s each on 16 vCPUs (AMD EPYC).", "PBEsol permittivity and Born charges by perturbation theory in VASP, 2 runs (20 atoms): 519 to 1,120 s each on 16 vCPUs (AMD EPYC, Intel Xeon).", "r²SCAN+rVV10 forces on displaced atoms in VASP, 4 runs (20 atoms): 689 to 859 s each on 16 vCPUs (AMD EPYC).", "LDA relaxation in VASP, 2 runs (20 atoms): 174 to 231 s each on 16 vCPUs (AMD EPYC, Intel Xeon).", "LDA forces on displaced atoms in VASP, 3 runs (20 atoms): 153 to 547 s each on 16 vCPUs (AMD EPYC).", "PBEsol levels on a fine mesh in VASP, 2 runs (20 atoms): 204 to 291 s each on 16 vCPUs (AMD EPYC)."]}